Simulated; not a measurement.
{"formula": "AuF4", "space_group": "Fdd2", "property": "electric field gradients and quadrupole couplings", "method": {"name": "r²SCAN", "program": "dft", "known_error": "These runs use the DFT code's usual PAW data, as the ground state did."}, "notes": ["The gradients are for atoms at rest. Vzz is the tensor's principal value of largest size. A coupling is the size of eQVzz/h, for the isotope's tabulated quadrupole moment Q (Stone, IAEA, INDC(NDS)-0833, 2021). A site's number counts its element's sites in the structure's order.", "Spin–orbit coupling is left out, which can move the gradients at and beside Au. In our tests it moved some heavy elements' by next to nothing, and Bi's in Bi₂Se₃ by over half.", "The remaining notes are on the crystal's structure and ground state.", "r²SCAN can choose the wrong magnetic order, or give one to a crystal that really has none."], "caution": "The crystal's structure or ground state is in some doubt; see the notes after the results.", "values": {"sites": {"Au": {"Vzz_1e21_V_per_m2": 3.43, "asymmetry": 0.71, "isotope": "197Au", "quadrupole_coupling_size_MHz": 45.3, "highest_NQR_line_MHz": 24.5}, "F1": {"Vzz_1e21_V_per_m2": 21.9, "asymmetry": 0.57}, "F2": {"Vzz_1e21_V_per_m2": 32.1, "asymmetry": 0.02}}}, "structure": {"cell": {"a": 9.63, "b": 10.308, "c": 5.6}, "sites": [["Au", "8a", 0, 0, 0], ["F", "16b", 0.115, 0.0765, 0.2564], ["F", "16b", 0.116, 0.0756, 0.7658]], "relaxed_in": "r²SCAN", "starting_structure": "a calculated one from the Alexandria database"}, "ground_state": {"method": "r²SCAN", "program": "dft", "energy_above_hull_meV_per_atom": 39, "magnetic_order": "antiferromagnetic"}, "notes_on_the_results": {"notes": ["By Löwdin's projections in the DFT code, Au's d orbitals hold 8.51 electrons, and dxy + dx²−y² − (dxz + dyz)/2 − dz² is +0.23, with z along the axis of Vzz. These counts move charge from anions to cations, so they compare only between sites with like neighbours, and to about 0.03 electron. A positive imbalance makes Vzz more positive, but uneven p orbitals, which aren't counted, often outweigh it.", "The gradient at Au is less sure than the known error says. Those of linear gold(I) were 11 to 38% too small, and those of square-planar gold(III) up to 1.9 mm/s off, most of all where the measured one is near zero.", "The gradients are those of the magnetic state, whose order, uneven filling of the orbitals or slight distortion can give a site a gradient or an asymmetry that the structure's symmetry forbids. Where it makes a site's atoms differ, the largest is given. Vzz runs from −2.25 to +3.43 at Au and from +21.1 to +21.9 at F1. An NQR line leaves out the hyperfine field of that order, which would split it.", "The remaining notes are on the crystal's structure and ground state.", "In its magnetic order, a distortion strains the crystal by up to 0.2% and shifts atoms by up to 0.01 Å, which is averaged out in the structure that is given.", "Without a U, the gap in r²SCAN of a compound with moments on an open d shell can be several times too narrow."]}, "run_times": {"this_property": ["r²SCAN single point with electric field gradients (20 atoms, 128 k-points, spin-polarised): 55 s on 16 vCPUs (Intel Xeon).", "r²SCAN single point (20 atoms, 128 k-points, spin-polarised): 85 s on 16 vCPUs (AMD EPYC).", "Together these used 37 vCPU-minutes."]}}